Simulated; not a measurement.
{"formula": "CdSe", "space_group": "P6_3mc", "property": "a dopant's or impurity's charge states, levels and formation energy", "of": {"defect": "interstitial K"}, "series": ["Guests between the atoms in CdSe (P6_3mc)", "K between the atoms in different crystals"], "results": {"r²SCAN+rVV10": {"method": {"name": "r²SCAN+rVV10 supercell at one k-point, searched from several starting structures in PBEsol, corrected for its size, and set against HSE06's band edges, with the energies of the states that are stable or nearly so from a larger supercell of 96 atoms at four k-points", "program": "VASP 6.6.1 for the supercells and the alignment of the band edges, and our DFT code for the host's permittivities, gap in HSE06 and competing phases, with our own scripts for the search, the relaxations and the size correction", "known_error": "As it's run here, against 10 measured levels of interstitials (all in Si or Ge), this method was 0.08 eV off on average, or 7% of the gap (18% at worst), where guessing mid-gap is 27% off. Any that it didn't find in the gap (2) count as at its edge. That passed our mark. The tests of the method as it's run here weren't blind: the calculation, and our rules for which values count, were refined after results on those cases had been seen, though nothing was fitted to them. Formation energies were checked only for 8 interstitial 3d metals in Si, and were 0.43 eV (16%) from measured ones on average, and mostly too low.", "formation_energies": "They are VASP's, all lowered by 0.03 eV, which is our DFT code's difference from it on single points at a charge of +1, each with its own elements. That is because VASP's PAW files here are lighter."}, "values": {"host_band_gap_in_HSE06_eV": 1.58, "stable_charges": [1, 0], "transition_levels": [{"charges": "+1/0", "rests_on": "a hydrogen-like model with r²SCAN's band mass", "above_valence_band_eV": 1.57, "below_conduction_band_eV": 0.02, "kind": "shallow donor"}], "formation_energy_with_fermi_level_at_valence_band_top_eV": {"+1": -2.0, "0": -0.43}, "formation_energy_with_fermi_level_in_mid_gap_eV": -1.2, "growth_for_these_energies": {"chemical_potentials_from_elements_at_0_K_eV": {"K": 0.0}}}, "bader_charges": {"method": "Bader's partition of r²SCAN+rVV10's density in our DFT code, on VASP's structures and spins, in units of e. They are usually much smaller than formal charges.", "by_the_cell's_charge": {"+1": {"guest": 0.72, "nearest_neighbours": [{"element": "Cd", "count": 6, "mean_charge": 0.8, "in_the_perfect_crystal": 0.82}, {"element": "Se", "count": 6, "mean_charge": -0.85, "in_the_perfect_crystal": -0.82}]}}}, "second_code": {"method": "Our DFT code repeated the stable states in r²SCAN+rVV10 as single points on VASP's structures and spins, with its own PAW files and its own energies of the elements. It then searched each for a lower electronic state, with the spin free and the atoms held. The structures, the band edges, any change in a larger supercell and any hydrogen-like estimate are taken from the first calculation, so those aren't checked.", "formation_energy_from_the_elements_in_mid_gap": {"VASP_eV": -1.18, "dft_eV": -1.21, "difference_as_percent": -2.1}, "search_by_charge": {"+1": "It found no state more than 0.05 eV lower."}}}, "HSE06": {"method": {"name": "HSE06 supercell at one k-point, with the atoms relaxed from where r²SCAN+rVV10 left them after a search in PBEsol, and corrected for its size, with r²SCAN+rVV10's changes of energy in a larger supercell of 96 atoms at four k-points", "program": "Our DFT code, after the semilocal runs in VASP 6.6.1, with our own scripts for the search, the relaxations and the size correction", "known_error": "As it's run here, against 9 measured levels of interstitials (all in Si or Ge), this method was 0.13 eV off on average, or 12% of the gap (28% at worst), where guessing mid-gap is 26% off. Any that it didn't find in the gap (2) count as at its edge. That missed our pass mark, since it lacked over a fifth of the levels. It gave no value for 1 more. The tests of the method as it's run here weren't blind: the calculation, and our rules for which values count, were refined after results on those cases had been seen, though nothing was fitted to them."}, "values": {"host_band_gap_eV": 1.58, "stable_charges": [1, 0], "transition_levels": [{"charges": "+1/0", "rests_on": "a hydrogen-like model with r²SCAN's band mass", "above_valence_band_eV": 1.57, "below_conduction_band_eV": 0.02, "kind": "shallow donor"}]}}, "DD-RSH-CAM": {"method": {"name": "DD-RSH-CAM supercell at one k-point, with the atoms relaxed from where r²SCAN+rVV10 left them after a search in PBEsol, and corrected for its size, with r²SCAN+rVV10's changes of energy in a larger supercell of 96 atoms at four k-points", "program": "Our DFT code, after the semilocal runs in VASP 6.6.1, with our own scripts for the search, the relaxations and the size correction", "known_error": "As it's run here, against 9 measured levels of interstitials (all in Si or Ge), this method was 0.23 eV off on average, or 20% of the gap (54% at worst), and mostly too high, where guessing mid-gap is 26% off. Any that it didn't find in the gap (2) count as at its edge. That missed our pass mark, since it lacked over a fifth of the levels. It gave no value for 1 more. The tests of the method as it's run here weren't blind: the calculation, and our rules for which values count, were refined after results on those cases had been seen, though nothing was fitted to them."}, "values": {"host_band_gap_eV": 2.1, "stable_charges": [1, 0], "transition_levels": [{"charges": "+1/0", "rests_on": "a hydrogen-like model with r²SCAN's band mass", "above_valence_band_eV": 2.09, "below_conduction_band_eV": 0.02, "kind": "shallow donor"}]}}}, "agreement": "The functionals r²SCAN+rVV10, HSE06 and DD-RSH-CAM agree that this defect can turn positive (a donor level), and that it is stable at a charge of +1 and 0. A level counts here however deep it is, and needn't dope the crystal. The one level that can be compared is (+1/0): r²SCAN+rVV10, HSE06 and DD-RSH-CAM make it shallow by the same hydrogen-like model, and differ by 1% of the gap. These results aren't independent: the hybrids start from r²SCAN+rVV10's structures and spins, or from each other's, and try no other charge, and r²SCAN+rVV10 takes HSE06's band edges.", "formation_energy_from_the_elements_in_mid_gap": {"about": "The guest comes from its element at 0 K, and any atom that it replaces returns to its own, so no compound limits their chemical potentials. The Fermi level is in the middle of HSE06's gap, and each method has its own lowest charge there. The elements have r²SCAN's structures and magnetic orders in each method, but for weak moments and moves worth under 0.05 eV, and any change that r²SCAN found in a larger supercell is added in each. Unless it's noted otherwise, the r²SCAN and rev-vdW-DF2 values are VASP's, shifted by our DFT code's difference from it on single points in r²SCAN. The HSE06 value comes from the same code and supercells as its levels, with no dispersion forces. The rev-vdW-DF2 value comes from single points in VASP on r²SCAN's structures and spins, at each charge within 0.5 eV of the lowest in r²SCAN. HSE06's and rev-vdW-DF2's formation energies haven't been checked against measurements.", "r²SCAN+rVV10": {"program": "VASP, shifted towards our DFT code", "charge": 1, "energy_eV": -1.21}, "HSE06": {"program": "our DFT code", "charge": 1, "energy_eV": -0.76, "by_charge_with_fermi_level_at_valence_band_top_eV": {"+1": -1.55}}, "rev-vdW-DF2": {"program": "VASP, shifted towards our DFT code", "charge": 1, "energy_eV": -1.06}, "agreement": {"on_the_sign": "they agree", "spread_eV": 0.45, "spread_as_percent_of_the_mean_size": 45}}, "explaining_quantities": {"about": "These are for the first supercell, and the charges that came out stable, except those whose energy is only an estimate. Each functional relaxes from the last one's structure, and stops once it's predicted to gain under 8 meV more (16 in r²SCAN, after its first step), so distances may be a few hundredths of an Å off its own minimum, or still the last one's. One k-point can split bonds that should be equal, by as much as 6% for a soft centre in a narrow gap, and so a splitting of that size doesn't show a real distortion. A guest's move off its site may be false too. Orbitals are Kohn–Sham ones at the supercell's one k-point, which misses the band edges, and count from that functional's own valence-band top with no correction for the cell's charge, so they aren't transition levels. The nearest atoms needn't all be bonded.", "host_band_edges_on_r²SCAN+rVV10's_structure_with_the_mean_potentials_aligned": {"r²SCAN+rVV10": {"valence_band_top_eV": 0.0, "conduction_band_bottom_eV": 1.07}, "HSE06": {"valence_band_top_eV": -0.29, "conduction_band_bottom_eV": 1.3}}, "host_static_permittivity_in_r²SCAN_principal_values": [9.4, 9.4, 9.9], "r²SCAN+rVV10": {"moments_and_shares": "within VASP's atomic spheres", "by_charge": {"+1": {"no_atom_moved_in_this_functional": true, "nearest_atoms_Å": {"Se": [2.96, 2.96, 2.96, 3.16, 3.17, 3.17], "Cd": [3.06, 3.06, 3.06, 3.46, 3.47, 3.47]}, "largest_move_of_a_host_atom_Å": 0.31, "the_cell's_moment_μB": 0, "highest_filled_orbital": {"eV": -0.21, "percent_on_the_guest": 0}, "lowest_empty_orbital": {"eV": 2.1, "percent_on_the_guest": 1}}}}, "HSE06": {"moments_and_shares": "Hirshfeld's and Voronoi's, in our DFT code", "by_charge": {"+1": {"no_atom_moved_in_this_functional": true, "nearest_atoms_Å": {"Se": [2.96, 2.96, 2.96, 3.16, 3.17, 3.17], "Cd": [3.06, 3.06, 3.06, 3.46, 3.47, 3.47]}, "largest_move_of_a_host_atom_Å": 0.31, "the_cell's_moment_μB": 0, "highest_filled_orbital": {"eV": -0.23, "percent_on_the_guest": 0}, "lowest_empty_orbital": {"eV": 2.62, "percent_on_the_guest": 1}}}}, "DD-RSH-CAM": {"moments_and_shares": "Hirshfeld's and Voronoi's, in our DFT code", "by_charge": {"+1": {"nearest_atoms_Å": {"Se": [2.95, 2.96, 2.96, 3.14, 3.15, 3.15], "Cd": [3.06, 3.06, 3.07, 3.48, 3.48, 3.49]}, "largest_move_of_a_host_atom_Å": 0.33, "the_cell's_moment_μB": 0, "highest_filled_orbital": {"eV": -0.24, "percent_on_the_guest": 0}, "lowest_empty_orbital": {"eV": 3.15, "percent_on_the_guest": 1}}}}}, "structure": {"host": {"relaxed_in": "r²SCAN+rVV10", "relaxed_by": "our DFT code", "cell": {"a": 4.316, "c": 7.043}, "sites": [["Cd", "2b", "1/3", "2/3", 0], ["Se", "2b", "1/3", "2/3", 0.3757]], "starting_structure": "a measured one from the Crystallography Open Database"}, "defect_in_r²SCAN+rVV10": {"supercell_vectors_Å": [[8.633, 0.0, -7.043], [-4.316, 7.476, -7.043], [4.316, 7.476, 7.043]], "the_16_nearest_atoms_from_the_guest_by_charge_Å": {"+1": [["Se", -2.23, 1.29, 1.46], ["Se", -0.01, -2.57, 1.47], ["Se", 2.23, 1.28, 1.47], ["Cd", 2.43, 1.38, -1.26], ["Cd", -2.4, 1.4, -1.29], ["Cd", 0.0, -2.79, -1.26], ["Se", 0.01, 2.45, -2.0], ["Se", -2.12, -1.23, -2.0], ["Se", 2.14, -1.23, -1.99], ["Cd", -0.01, 2.53, 2.36], ["Cd", 2.19, -1.28, 2.36], ["Cd", -2.21, -1.27, 2.36], ["Cd", -4.3, -2.47, -1.16], ["Cd", 0.02, 4.96, -1.16], ["Cd", 4.3, -2.49, -1.16], ["Se", 0.0, 5.0, 1.47]]}}}, "notes": {"on all the methods": ["Charges from +1 to −1 were calculated, in a supercell of 48 atoms whose images lie 11.1 Å apart. There, at one mean-value k-point, away from Γ, VASP relaxed 25 defect structures with PBEsol, and then, with r²SCAN+rVV10, the best at each charge that the defect held. A relaxation stops, often at its first step in the second functional, once it is predicted to gain under 4 meV more in the first or 8 meV in the second (16 after its first step), and that gain is counted. One that runs out of steps may have up to 50 meV left. The size correction (after Kumagai and Oba) uses a static permittivity of 9.4 to 10.0 by axis. Of the structures in PBEsol, 16 began from random places, at a charge of +1. An earlier best structure at each such charge was also relaxed further in PBEsol, towards a tolerance of 0.2 meV. Where PBEsol left other forms near the best there, the lowest few were relaxed in r²SCAN+rVV10 too. That stage found no clearly lower state that is counted.", "Only its likeliest places and some random ones were calculated, so a lower one may have been missed.", "A guest that takes a host atom's site, and leaves that atom between the others, can count as this defect too, but the search often misses such forms. The values aren't compared with those of the two as separate defects, which may cost less.", "Only the nearest neighbours are listed, so longer bonds may be left out.", "Every value leaves out spin–orbit coupling, which in r²SCAN+rVV10 narrows the host's gap by 0.12 eV (11%).", "The host was relaxed with its symmetry kept. On a coarser k-mesh that both codes took, VASP's gap with the supercell's PAW files differs from our DFT code's in HSE06 by −0.005 eV (−0.3%), and in DD-RSH-CAM by +0.011 eV (+0.5%).", "DD-RSH-CAM's share of exact exchange comes from the electronic permittivity in r²SCAN, and wasn't made self-consistent. Fitted to the screening in the random-phase approximation on r²SCAN's bands, its inverse range is 1.19 Å⁻¹.", "The search can still miss a lower structure. In 91 settled defects of a random sample, twelve further random starting structures at each charge that they held lowered the least energy at some Fermi level by over 0.1 eV in 11, in r²SCAN's first supercell. The median of those falls was 0.4 eV (17% of the gap), and the largest 1.9 eV. Counting unstable charges too, 27 of 424 states fell by over 0.1 eV. This record's search had one more round than was tested there, and how often that still misses a structure wasn't measured.", "To scale any error here, 0.1 eV is 6.3% of this crystal's gap in HSE06. The tests and other runs of ours that the methods' notes cite mostly used earlier builds of the programs."], "on r²SCAN+rVV10": ["Aligned by the mean electrostatic potential, HSE06's valence-band top lies 0.29 eV below r²SCAN+rVV10's, and its conduction-band bottom 0.22 eV above r²SCAN+rVV10's, whose gap is 1.07 eV with the supercell's settings. Unless it is said below, a deep level stays put while those edges move, so its depth changes by that edge's shift.", "With r²SCAN+rVV10, VASP also relaxed the states that are stable or nearly so in a larger supercell, of 96 atoms whose images lie 14.1 Å apart, and corrected them likewise. That changed their energies by −0.02 eV at +1. In that cell they and the perfect crystal were last relaxed with four k-points in place of one, which by itself changed their energies by up to 0.01 eV. The results include those changes, while the structures are the first cell's. Any other charge takes the change of the nearest one that was repeated. Counting from the valence-band top, the first cell alone gave (+1/0) shallow, about 0.017 eV from the conduction-band bottom by a hydrogen-like model.", "The level (+1/0) is shallow: no deeper state of its electron was found by a search that began in PBEsol, and a hydrogen-like model with a calculated band mass of 0.11 free-electron masses binds it by roughly 0.017 eV.", "At a charge of +1, it has 6 Se at 2.96 to 3.17 Å and 6 Cd at 3.06 to 3.47 Å.", "The formation energies count from the elements at 0 K, and not from a real growth, since a compound that limits that is held out so that predictions can be checked on it. So they don't tell how readily the defect forms, and may be below zero."], "on HSE06": ["Our DFT code then relaxed the perfect cell and two of the defect's structures in HSE06, on the same lattice but without dispersion forces. The perfect cell's atoms hardly moved. The valence-band top and the gap of 1.58 eV are HSE06's by our DFT code for the crystal's own cell, whose atoms were relaxed likewise, but on a k-mesh and with its symmetry kept. That hardly changed the gap.", "At each structure's end our DFT code searched for a lower electronic state, with the net spin free. The atoms were held in that search, so it can miss a state that is lower only once they have moved. For the states that count it found none more than 0.03 eV lower.", "With r²SCAN+rVV10, VASP also relaxed the states that are stable or nearly so in a larger supercell, of 96 atoms whose images lie 14.1 Å apart, and corrected them likewise. That changed their energies by −0.02 eV at +1. In that cell they and the perfect crystal were last relaxed with four k-points in place of one, which by itself changed their energies by up to 0.01 eV. HSE06 wasn't run in that cell, and its energies at those charges are given the same changes. Any other charge takes the change of the nearest one that was repeated.", "As the Fermi level rises through the gap, the defect's charge goes from +1 to 0. (+1/0) is shallow: no deeper state of its electron was found, and a hydrogen-like model with a calculated band mass of 0.11 free-electron masses binds it by roughly 0.017 eV. No negative state was found to be stable in the gap.", "Counting from the valence-band top, the study from r²SCAN+rVV10's energies, in the same gap, has (+1/0) shallow, about 0.017 eV from the conduction-band bottom by a hydrogen-like model.", "At a charge of +1, it has 6 Se at 2.96 to 3.17 Å and 6 Cd at 3.06 to 3.47 Å.", "In HSE06 some of the charge is in a band at a charge of 0, so that state is left out.", "The defect's own relaxation in HSE06 gained 0.00 eV at +1.", "These further numbers aren't settled. A state at a charge of 0 isn't counted, since some of the charge is in a band. If it is counted, then by HSE06's own states, at +1 and 0, (+1/0) lies 0.80 eV inside the conduction band. The energy of so spread an electron depends on the cell. At its one k-point, the perfect crystal's lowest empty level lies 1.09 eV above the conduction-band bottom, and the electron gains up to 0.10 eV by exchange with itself.", "A shallow level's depth isn't the hybrid's own, since the model takes the mass and permittivity that the study in r²SCAN used."], "on DD-RSH-CAM": ["Our DFT code then relaxed the perfect cell and two of the defect's structures in DD-RSH-CAM, on the same lattice but without dispersion forces. The perfect cell's atoms hardly moved. The valence-band top and the gap of 2.10 eV are DD-RSH-CAM's by our DFT code for the crystal's own cell, whose atoms were relaxed likewise, but on a k-mesh and with its symmetry kept. That hardly changed the gap. DD-RSH-CAM's share of exact exchange falls from 100% at short range to 16% at long range, which is the inverse of the crystal's electronic permittivity, and is half way between at 0.4 Å.", "At each structure's end our DFT code searched for a lower electronic state, with the net spin free. The atoms were held in that search, so it can miss a state that is lower only once they have moved. For the states that count it found none more than 0.03 eV lower.", "With r²SCAN+rVV10, VASP also relaxed the states that are stable or nearly so in a larger supercell, of 96 atoms whose images lie 14.1 Å apart, and corrected them likewise. That changed their energies by −0.02 eV at +1. In that cell they and the perfect crystal were last relaxed with four k-points in place of one, which by itself changed their energies by up to 0.01 eV. DD-RSH-CAM wasn't run in that cell, and its energies at those charges are given the same changes. Any other charge takes the change of the nearest one that was repeated.", "As the Fermi level rises through the gap, the defect's charge goes from +1 to 0. (+1/0) is shallow: no deeper state of its electron was found, and a hydrogen-like model with a calculated band mass of 0.11 free-electron masses binds it by roughly 0.017 eV. No negative state was found to be stable in the gap.", "Counting from the valence-band top, the study from r²SCAN+rVV10's energies, in HSE06's gap of 1.6 eV, has (+1/0) shallow, about 0.017 eV from the conduction-band bottom by a hydrogen-like model.", "At a charge of +1, it has 6 Se at 2.95 to 3.15 Å and 6 Cd at 3.06 to 3.49 Å.", "In DD-RSH-CAM some of the charge is in a band at a charge of 0, so that state is left out.", "The defect's own relaxation in DD-RSH-CAM gained 0.00 eV at +1.", "These further numbers aren't settled. A state at a charge of 0 isn't counted, since some of the charge is in a band. If it is counted, then by DD-RSH-CAM's own states, at +1 and 0, (+1/0) lies 0.65 eV inside the conduction band. The energy of so spread an electron depends on the cell. At its one k-point, the perfect crystal's lowest empty level lies 1.10 eV above the conduction-band bottom, and the electron gains up to 0.26 eV by exchange with itself.", "A shallow level's depth isn't the hybrid's own, since the model takes the mass and permittivity that the study in r²SCAN used."]}, "run_times": ["HSE06 single point, with a search for lower states, in our DFT code (48 atoms): 189 s on 8 vCPUs (AMD EPYC).", "HSE06 relaxation, with a search for lower states, in our DFT code, 3 runs (48 to 49 atoms): 92 to 1,109 s each on 8 vCPUs (AMD EPYC, Intel Xeon).", "HSE06 band edges of the host in our DFT code (4 atoms): 6 s on 16 vCPUs (AMD EPYC).", "HSE06 relaxation of the host's own cell in our DFT code (4 atoms): 55 s on 8 vCPUs (Intel Xeon).", "DD-RSH-CAM single point, with a search for lower states, in our DFT code (48 atoms): 236 s on 8 vCPUs (AMD EPYC).", "DD-RSH-CAM relaxation, with a search for lower states, in our DFT code, 3 runs (48 to 49 atoms): 107 to 967 s each on 8 vCPUs (AMD EPYC, Intel Xeon).", "DD-RSH-CAM band edges of the host in our DFT code (4 atoms): 9 s on 16 vCPUs (AMD EPYC).", "DD-RSH-CAM relaxation of the host's own cell in our DFT code (4 atoms): 51 s on 8 vCPUs (Intel Xeon).", "HSE06 single point of a reference in our DFT code (1 atoms): 9 s on 8 vCPUs (AMD EPYC).", "r²SCAN+rVV10 single point, with a search for lower states, in our DFT code, 2 runs (48 to 49 atoms): 43 to 164 s each on 8 vCPUs (AMD EPYC, Intel Xeon).", "r²SCAN+rVV10 single point of a reference in our DFT code (1 atoms): 5 s on 8 vCPUs (AMD EPYC)."]}